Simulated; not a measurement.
{"formula": "TcSi", "space_group": "P2_13", "property": "orbital make-up of the electronic states", "method": {"name": "r²SCAN, with Löwdin's projections of the states", "program": "our DFT code", "known_error": "In our tests on 61 crystals, our DFT code and VASP agreed within 0.05 eV on a centre and 1 point on a share nine times in ten, but another choice of orbitals often changes a share by 10 to 60% of itself, and typically moves a centre by 0.1 eV, or by 0.3 for an early metal's d and 0.7 for a metal's p."}, "notes": ["Our DFT code projects the states on free atoms' orbitals, made orthogonal by Löwdin's method, and our own script averages over energy, so counts and shares are approximate.", "A shell's centre is the mean energy of the middle 80% of its filled states, over all its element's atoms, and its marks are the means around their 10% and 90% points. Its count includes its share of the bonds, so a formally empty shell has one too.", "Energies are from the Fermi level, and states are counted down to −12 eV, or −17 for Si 3p. A shell may have gaps between its marks, so its centre is a mean and needn't be a level. Weight in a distant band can pull a mark far out, and the centre too.", "Densities of states are of both spins, and are converged to about 5%, except beside narrow peaks and in dips. Those at the Fermi level are averaged over about 0.1 eV, so beside a steep edge they take in its tail.", "The rest of the states lies in shells that aren't named, such as most elements' outer s, or in no orbital, as between the atoms. Most metals' empty p shells aren't projected on, so their neighbours' counts and shares take in part of that weight."], "structure": {"cell": {"a": 4.745}, "sites": [["Tc", "4a", 0.1153, 0.1153, 0.1153], ["Si", "4a", 0.4051, 0.4051, 0.4051]], "relaxed_in": "r²SCAN", "starting_structure": "a calculated one from the Materials Project"}, "values": {"filled_shells": {"Tc 4d": {"electrons_per_atom": 6.3, "centre_eV": -2.85, "lower_mark_eV": -6.2, "upper_mark_eV": -0.5}, "Si 3p": {"electrons_per_atom": 2.6, "centre_eV": -4.37, "lower_mark_eV": -8.3, "upper_mark_eV": -1.7}}, "states_at_the_fermi_level_per_eV_per_atom": 0.68, "mean_states_per_eV_per_atom_in_ranges_from_the_fermi_level": {"−1.5 to 0 eV": 0.68, "−0.3 to 0 eV": 0.67, "0 to 0.3 eV": 0.67, "0 to 1.5 eV": 0.41}, "shares_at_the_fermi_level_percent": {"Tc 4d": 86, "Si 3p": 8, "the rest": 6}, "states_at_the_fermi_level_per_eV_per_atom_of_its_element": {"Tc 4d": 1.18, "Si 3p": 0.11}}, "ground_state": {"method": "r²SCAN", "program": "our DFT code", "energy_above_hull_meV_per_atom": 0, "magnetic_order": "none"}, "notes_on_the_results": {"notes": ["Within 1.5 eV of the Fermi level the density of states, per eV and atom and averaged over about 0.1 eV, is highest (0.80) at −1.40 eV. It stays above half of that from −1.58 to +0.72 eV, which reaches beyond those 1.5 eV. Unaveraged, it is under 0.002, as in a gap or a very light band, from about +0.97 to +1.32 eV."]}, "run_times": {"this_property": ["Our DFT code, r²SCAN single point with density of states (8 atoms, 8×8×8 k-mesh, 14×14×14 k-mesh for the density of states): 38 s on 4 vCPUs (AMD EPYC)."]}}